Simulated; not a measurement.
{"formula": "MgH2", "space_group": "P4_2/mnm", "property": "relaxed structure and ground state", "method": {"name": "vdW-DF3-opt2", "program": "VASP 6.6.1", "in_general": "The crystal is relaxed with density functional theory in VASP, a plane-wave PAW code, using vdW-DF3-opt2, a nonlocal van der Waals functional, with spin. DFT starts from a learned potential's guess (PET-MAD or PET-OMat) where that lies near the starting structure, and from the starting structure too where the guess goes far. A few collinear magnetic orders are tried wherever a moment survives, and the relaxation keeps the starting symmetry unless such an order lowers it. All this is at 0 K, for perfectly ordered crystals, without zero-point energy, spin–orbit coupling or a Hubbard U. VASP gives the energies, forces and stresses, and our own optimiser moves the atoms and the cell, with the stress corrected for the finite cutoff."}, "values": {"volume_Å3_per_atom": 10.1, "density_g_per_cm3": 1.44, "formation_energy_eV_per_atom": -0.264, "band_gap_eV": 3.78, "least_direct_gap_eV": 4.63, "magnetic_order": "none"}, "structure": {"cell": {"a": 4.496, "c": 2.999}, "sites": [["Mg", "2a", 0, 0, 0], ["H", "4f", 0.3039, 0.3039, 0]], "relaxed_in": "vdW-DF3-opt2", "starting_structure": "a measured one from the Crystallography Open Database", "before_relaxation": {"space_group": "P4_2/mnm", "cell": {"a": 4.517, "c": 3.021}, "sites": [["Mg", "2a", 0, 0, 0], ["H", "4f", 0.306, 0.306, 0]]}}, "measured": ["Measured at an unlisted temperature: a = 4.517 Å and c = 3.021 Å (Ellinger et al., Journal of the American Chemical Society 77, 2647, 1955; COD 4124639). The relaxed volume is 1.6% smaller. In the measured cell, the relaxed fractional coordinates put every atom within 0.02 Å of its measured place."], "notes_on_the_results": {"notes": ["Relaxed MgH₂: space group P4_2/mnm, 6 atoms in the primitive cell, 10.10 Å³ per atom, 1.44 g/cm³", "Neighbours: Mg has 6 H (2 at 1.93 and 4 at 1.95 Å) [MgH₆ octahedron, angles 79 to 101°]. H has 3 Mg (1 at 1.93 and 2 at 1.95 Å). The shortest Mg–Mg distance is 3.00 Å.", "Formation energy: −0.264 eV per atom, from hcp Mg (space group P6_3/mmc) and H₂ molecules.", "Magnetism: no moments survive from a start with parallel spins.", "Band gap (vdW-DF3-opt2): 3.78 eV, indirect, from a point near k = (0.15, 0.15, 0.07) to a point near k = (0.4, 0.4, 0.5). The least direct gap is 4.63 eV, at a point near k = (0.35, 0.35, 0.5). Here k is in the reciprocal axes of the conventional cell."]}, "run_times": {"this_calculation": ["VASP, vdW-DF3-opt2 single point, 2 runs (6 atoms): 13 s (72 k-points, spin-polarised, light settings) and 14 s (320 k-points) on 16 vCPUs.", "The learned potential PET-OMat, finite-difference Hessian to precondition DFT's relaxation (6 atoms): 13 s on 4 vCPUs (Intel Xeon).", "VASP, vdW-DF3-opt2 relaxation (6 atoms, 72 k-points, 3 steps): 20 s on 16 vCPUs (Intel Xeon).", "VASP, vdW-DF3-opt2 single point with band energies (6 atoms, 144 k-points, bands at 157 k-points): 30 s on 16 vCPUs (Intel Xeon).", "Together these used 21 vCPU-minutes."]}}